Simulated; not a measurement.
{"formula": "C18H30O24Zn3", "space_group": "C2", "property": "band gap under pressure", "method": {"name": "r²SCAN+rVV10, from cells of slightly less and more volume with the shape and atoms relaxed, at 0 K", "program": "dft", "known_error": "In our tests of r²SCAN on nine mostly stiff crystals without moments, the gap's dE/d ln V was on average 1.0 eV from the measured one and its dE/dP 7 meV per GPa, though a soft crystal's error per GPa can be many times that."}, "notes": ["Its molecules, chains or layers are only weakly bound to one another, so the modulus, and any slope per GPa, is rough.", "The remaining notes are on the crystal's structure and ground state.", "The gap in r²SCAN+rVV10 is typically 20 to 30% too narrow, by our tests."], "structure": {"cell": {"a": 17.164, "b": 12.983, "c": 6.333, "beta": 111.43}, "sites": [["Zn", "2a", 0, 0.0062, 0], ["Zn", "4c", 0.2415, 0.2102, 0.7621], ["H", "2a", 0, 0.6061, 0], ["H", "2b", 0, 0.3364, 0.5], ["H", "4c", 0.0625, 0.9334, 0.6847], ["H", "4c", 0.0746, 0.8742, 0.3392], ["H", "4c", 0.0965, 0.046, 0.7221], ["H", "4c", 0.1175, 0.8703, 0.1533], ["H", "4c", 0.1233, 0.1233, 0.4137], ["H", "4c", 0.1299, 0.3194, 0.202], ["H", "4c", 0.1315, 0.6215, 0.698], ["H", "4c", 0.1436, 0.8016, 0.8679], ["H", "4c", 0.177, 0.7697, 0.5302], ["H", "4c", 0.1971, 0.0463, 0.5609], ["H", "4c", 0.2134, 0.88, 1.0397], ["H", "4c", 0.245, 0.0798, 0.0938], ["H", "4c", 0.2232, 0.1877, 0.1752], ["H", "4c", 0.2474, 0.3461, 0.4223], ["C", "2a", 0, 0.1956, 0], ["C", "2a", 0, 0.309, 0], ["C", "2a", 0, 0.5227, 0], ["C", "2b", 0, 0.4197, 0.5], ["C", "2b", 0, 0.634, 0.5], ["C", "2b", 0, 0.7484, 0.5], ["C", "4c", 0.0735, 0.3623, 0.1138], ["C", "4c", 0.0743, 0.4727, 0.6093], ["C", "4c", 0.0741, 0.5799, 0.6098], ["C", "4c", 0.0744, 0.4694, 0.1114], ["C", "4c", 0.1527, 0.4126, 0.7247], ["C", "4c", 0.1556, 0.5246, 0.2278], ["O", "4c", 0.0656, 0.995, 0.7749], ["O", "4c", 0.0603, 0.1462, 0.1413], ["O", "4c", 0.0695, 0.7965, 0.5692], ["O", "4c", 0.0857, 0.9137, 0.2225], ["O", "4c", 0.1497, 0.3175, 0.6816], ["O", "4c", 0.1565, 0.6202, 0.1902], ["O", "4c", 0.1579, 0.1019, 0.5684], ["O", "4c", 0.1751, 0.8183, 0.0262], ["O", "4c", 0.2164, 0.459, 0.8595], ["O", "4c", 0.2178, 0.4736, 0.3552], ["O", "4c", 0.2206, 0.1482, 0.0425], ["O", "4c", 0.2353, 0.7732, 0.5444]], "relaxed_in": "r²SCAN+rVV10", "starting_structure": "a measured one from the Crystallography Open Database"}, "values": {"gap_slope_with_pressure_meV_per_GPa": -87.8, "gap_slope_with_log_volume_eV": 2.92, "least_direct_gap_slope_with_log_volume_eV": 2.6, "hydrostatic_bulk_modulus_GPa": 33.3}, "ground_state": {"method": "r²SCAN+rVV10", "program": "dft", "energy_above_hull_meV_per_atom": 89, "band_gap_eV": 3.63, "magnetic_order": "none"}, "notes_on_the_results": {"notes": ["With 2% less and more volume (steps of 0.02 in ln V), and the shape and atoms relaxed, the pressure changes by +0.71 and −0.62 GPa, which is a bulk modulus of 33.3 GPa. Each 1% of volume changes a by 0.41%, b by 0.04% and c by 0.73%, and the angles too.", "The r²SCAN+rVV10 gap changes by −59 meV when squeezed and by +58 meV when stretched, so dE/d ln V is 2.92 eV and dE/dP is −87.8 meV per GPa.", "The least direct gap changes by −51 meV when squeezed and by +53 meV when stretched, so its dE/d ln V is 2.60 eV and its dE/dP is −78.1 meV per GPa."]}, "run_times": {"this_property": ["r²SCAN+rVV10 relaxation in a fixed cell, 7 runs (75 atoms, 72 k-points): from 36 s (1 step) to 4.3 min (6 steps) on 16 vCPUs, summing to 14 min.", "r²SCAN+rVV10 single point with band energies, 3 runs (75 atoms, 18 k-points, bands at 44 k-points): 29 to 38 s each on 16 vCPUs (AMD EPYC), summing to 1.7 min.", "Together these used 4.2 vCPU-hours."]}}